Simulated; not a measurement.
{"formula": "Co3VSe2S2", "space_group": "Cmm2", "property": "dielectric response", "method": {"name": "r²SCAN finite displacements for the vibrations and the Born charges, by forces and Berry phases, and HSE06 perturbation theory for the electronic permittivity, at 0 K, in its magnetic order and averaged over that order's domains", "program": "dft", "known_error": "In our tests of this method on magnetic insulators in which HSE06 gave a value, most of them with a U, the electronic permittivity was typically 5% from the measured one (12 crystals, whose mean errors reached 10%), and the static one typically 7% (15, many measured at room temperature, whose mean errors reached 21%)."}, "notes": ["Perturbation theory here doesn't take r²SCAN with spin, so the electronic permittivity is HSE06's, on the same structure.", "The indices and the reflectance, at normal incidence, hold well below the gap and above the vibrations, and the polarisability is by Clausius and Mossotti's relation. A single permittivity is a mean over directions, and the single index and the reflectance follow from the mean electronic permittivity. The principal indices are listed lowest first, and the birefringence is their spread.", "Tensors have x along a and y in the plane of a and b, and a Born tensor is that of the atom at its site's listed position, with a row for each direction of the field. An element's sites are numbered in the structure's order.", "The listed frequencies are harmonic, at Γ and transverse, with each degenerate set given once. Stability away from Γ wasn't calculated.", "The static permittivity is for a cell that keeps its shape, so it leaves out any part from a piezoelectric strain.", "The remaining notes are on the crystal's structure and ground state.", "r²SCAN's large moments can open a gap in a chalcogenide or pnictide of Fe, Co or Ni that is really a metal, as FeSe is, though a real gap may also be over twice as wide.", "r²SCAN can choose the wrong magnetic order, or give one to a crystal that really has none.", "r²SCAN puts the magnetic metals Cr, Fe and Co too low in energy beside many of their compounds, so this crystal's energy above the hull may be too high."], "caution": "Some of these results are doubtful; see the notes after them.", "values": {"static_permittivity": 13.8, "electronic_permittivity": 13.3, "ionic_permittivity": 0.43, "refractive_index": 3.65, "principal_refractive_indices": [3.286, 3.299, 4.28], "birefringence": 0.994, "reflectance_below_the_gap": 0.325, "electronic_polarisability_Å3_per_formula_unit": 30.1, "static_permittivity_tensor": [[11.1, 0, 0], [0, 19.0, 0], [0, 0, 11.1]], "electronic_permittivity_tensor": [[10.9, 0, 0], [0, 18.3, 0], [0, 0, 10.8]], "born_charges_e": [{"site": "Co1", "mean": -0.11, "tensor": [[0.34, 0, 0], [0, 0.25, 0], [0, 0, -0.93]]}, {"site": "Co2", "mean": -0.01, "tensor": [[-0.17, -0.76, 0], [-0.76, -0.28, 0], [0, 0, 0.42]]}, {"site": "V", "mean": 0.53, "tensor": [[0.82, 0, 0], [0, 0.19, 0], [0, 0, 0.58]]}, {"site": "Se", "mean": -0.22, "tensor": [[0.2, 0, 0], [0, -0.83, -0.95], [0, -0.66, -0.04]]}, {"site": "S", "mean": 0.02, "tensor": [[-0.61, 0, 0.62], [0, 0.89, 0], [0.86, 0, -0.21]]}], "infrared_active_frequencies_cm-1": [84, 96, 160, 162, 170, 186, 195, 199, 218, 222, 229, 289, 318, 324, 352, 376, 411, 424], "permittivity_that_each_adds": [0.03, 0.0, 0.07, 0.02, 0.01, 0.1, 0.04, 0.02, 0.0, 0.01, 0.0, 0.0, 0.02, 0.0, 0.05, 0.01, 0.03, 0.04], "other_optical_frequencies_cm-1": [100, 194, 336], "highest_polar_longitudinal_frequency_cm-1": 426}, "structure": {"cell": {"a": 7.486, "b": 7.789, "c": 5.37}, "sites": [["Co", "2a", 0, 0, 0], ["Co", "4c", 0.25, 0.25, 0.4548], ["V", "2a", 0, 0, 0.5015], ["Se", "4e", 0, 0.253, 0.7416], ["S", "4d", 0.24, 0, 0.2521]], "relaxed_in": "r²SCAN", "starting_structure": "a calculated one from the Open Quantum Materials Database"}, "ground_state": {"method": "r²SCAN", "program": "dft", "energy_above_hull_meV_per_atom": 33, "magnetic_order": "antiferromagnetic"}, "notes_on_the_results": {"notes": ["For one entry of the Born tensor of the site Co2, r²SCAN gives −0.76 e and HSE06 gives −2.77 e. So large a difference is rare in our runs, and either calculation's Born charges may be far off, as may any figure that rests on them.", "Of the 0.43 that the ions add to the mean permittivity, 0.10 comes from the vibration at 186 cm⁻¹ (kinetic energy 81% Co and 10% Se), 0.07 from that at 160 cm⁻¹ (55% Se and 33% Co) and 0.05 from that at 352 cm⁻¹ (47% V, 20% S, 16% Se and 16% Co). The polar vibrations' mean frequency, weighted by what each adds and taken over inverse squares, is 184 cm⁻¹.", "The lowest optical vibration's kinetic energy is 57% Co and 36% Se, and the highest one's 51% S and 45% V.", "Where the gap without exact exchange is narrow or closed, as it is here, HSE06's electronic permittivity can be far off.", "Whether it has a gap depends on its magnetic state, since it is a metal in at least one other that was tried.", "For comparison, the crystal was relaxed again and calculated wholly in PBEsol, with a U of 3.32 eV on Co and 2.4 eV on V. Its volume there is 1.8% larger, and its space group is Cm. Its gap on the k-mesh is then 1.07 eV. That gives a mean electronic permittivity of 10.12 and a static one of 10.6, with the lowest vibration at 70 cm⁻¹. That relaxation, and any run in PBEsol with phonons or Berry phases, count in this record's times, but not in its values.", "The remaining notes are on the crystal's structure and ground state.", "In its magnetic order, a distortion strains the crystal by up to 0.9% and shifts atoms by up to 0.07 Å, which is averaged out in the structure that is given."]}, "run_times": {"this_property": ["r²SCAN finite-difference Γ-point phonons with their ground state (16 atoms, 72 k-points, spin-polarised): 21 min on 16 vCPUs (Intel Xeon).", "r²SCAN single point with Berry-phase polarisation, 29 runs (16 atoms, 175 k-points, spin-polarised): 22 s to 3.6 min each on 16 vCPUs, summing to 46 min.", "HSE06 single point (16 atoms, 24 k-points, spin-polarised): 45 s on 16 vCPUs (AMD EPYC).", "HSE06 DFPT permittivity and Born charges with their ground state (16 atoms, 24 k-points, further k-points of its own for the field's response, spin-polarised): 7.3 min on 32 vCPUs (AMD EPYC).", "PBEsol+U single point, 4 runs (16 atoms, spin-polarised): from 6 s (16 k-points, light settings) to 13 s (36 k-points) on 4 vCPUs (AMD EPYC), summing to 38 s.", "PBEsol+U single point (16 atoms, 126 k-points, spin-polarised): 19 s on 16 vCPUs (AMD EPYC).", "PBEsol+U search for the lowest filling of the orbitals, 2 runs (16 atoms, 12 k-points, spin-polarised, light settings): 15 to 46 s each on 4 vCPUs (AMD EPYC).", "PBEsol+U relaxation (16 atoms, 36 k-points, spin-polarised, 6 steps): 29 s on 16 vCPUs (Intel Xeon).", "PBEsol+U single point with band energies, 2 runs (16 atoms, 126 k-points, spin-polarised): 42 s (bands at 75 k-points) and 59 s (bands at 26 k-points) on 16 vCPUs (Intel Xeon).", "PBEsol+U DFPT Γ-point phonons, permittivity and Born charges with their ground state (16 atoms, 72 k-points, 288-point k-mesh for the field's response in a reduced basis, spin-polarised): 76 min on 16 vCPUs (AMD EPYC).", "Together these used 43 vCPU-hours."]}}